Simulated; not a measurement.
{"formula": "Li10Zn3Ge4O16", "space_group": "P1", "property": "effective masses", "method": {"name": "r²SCAN without spin–orbit coupling or phonons, as the bare bands' conductivity masses, averaged over each edge's carriers at 300 K", "program": "The DFT code and BoltzTraP2 26.3.1", "known_error": "We have no test on bands as narrow as its holes', whose masses depend strongly on the functional, and whose real carriers often hop as small polarons, while in our tests the electrons' masses of 12 semiconductors were 8% off HSE06's."}, "notes": ["A carrier's mass is the harmonic mean over directions.", "The distance to the next band is the least at one k-point, among the states within 0.1 eV of the edge.", "The remaining notes are on the crystal's structure and ground state.", "The gap in r²SCAN is typically 20 to 30% too narrow, by our tests."], "caution": "The crystal's structure or ground state is in some doubt; see the notes after the results.", "structure": {"cell": {"a": 5.175, "b": 6.303, "c": 10.817, "alpha": 89.91, "beta": 90.3, "gamma": 89.98}, "sites": [["Li", "1a", 0, 0, 0], ["Li", "1a", -0.0012, 0.2436, 0.7628], ["Li", "1a", 0.1171, 0.4976, 0.5044], ["Li", "1a", 0.1495, 0.2621, 0.2732], ["Li", "1a", 0.4311, 0.9709, 0.1756], ["Li", "1a", 0.4692, 0.5193, 0.1781], ["Li", "1a", 0.4881, 0.7448, 0.415], ["Li", "1a", 0.61, 0.7637, 0.9235], ["Li", "1a", 0.6209, 0.994, 0.6747], ["Li", "1a", 0.7703, 0.1904, 0.1513], ["Zn", "1a", -0.005, 0.5047, 1.0052], ["Zn", "1a", 0.122, 0.0043, 0.506], ["Zn", "1a", 0.619, 0.5011, 0.6723], ["Ge", "1a", 0.1223, 0.7473, 0.7522], ["Ge", "1a", 0.49, 0.2506, 0.9289], ["Ge", "1a", 0.6232, 0.2479, 0.4235], ["Ge", "1a", 0.9588, 0.7605, 0.2547], ["O", "1a", 0.0048, 0.7564, 0.9038], ["O", "1a", 0.0067, 0.5203, 0.6759], ["O", "1a", 0.009, 0.9757, 0.676], ["O", "1a", 0.0612, 0.9954, 0.1788], ["O", "1a", 0.0846, 0.5296, 0.1787], ["O", "1a", 0.0941, 0.75, 0.4043], ["O", "1a", 0.1476, 0.2554, 0.928], ["O", "1a", 0.4635, 0.7457, 0.7552], ["O", "1a", 0.5043, 0.473, 0.5024], ["O", "1a", 0.5084, 0.0228, 0.5034], ["O", "1a", 0.5179, 0.2487, 0.2693], ["O", "1a", 0.605, 0.2459, 0.7769], ["O", "1a", 0.6064, 0.4759, 0.0098], ["O", "1a", 0.6048, 0.0342, 0.0148], ["O", "1a", 0.6235, 0.7527, 0.2546], ["O", "1a", 0.9648, 0.2512, 0.4276]], "relaxed_in": "r²SCAN", "starting_structure": "a calculated one from the Materials Project"}, "values": {"electron_mass_mₑ": 0.47, "electron_masses_by_direction_mₑ": {"at 16° from a": 0.45, "across that direction": 0.49}, "electron_density_of_states_mass_mₑ": 0.47, "effective_density_of_conduction_states_at_300_K_per_cm3": 8e+18, "conduction_bottom_at": "Γ", "distance_to_the_next_conduction_band_eV": 1.29, "hole_mass_mₑ": 7.2, "hole_masses_by_direction_mₑ": {"along b": 3.4, "along a": 10, "along c": 39}, "hole_density_of_states_mass_mₑ": 7.7, "effective_density_of_valence_states_at_300_K_per_cm3": 5.4e+20, "valence_top_at": "Γ", "distance_to_the_next_valence_band_eV": 0.02}, "ground_state": {"method": "r²SCAN", "program": "dft", "energy_above_hull_meV_per_atom": 14, "magnetic_order": "none"}, "notes_on_the_results": {"notes": ["The remaining notes are on the crystal's structure and ground state.", "Learned potentials relaxed some other structures of this formula and put them higher, and DFT didn't calculate them, so one may still be lower."]}, "run_times": {"this_property": ["r²SCAN single point with band energies, 5 runs (33 atoms, 30 k-points): from 34 s (bands at 76 k-points) to 2.6 min (bands at 320 k-points) on 16 vCPUs, summing to 7.1 min.", "BoltzTraP2, band interpolation and Boltzmann transport (33 atoms, 10 bands, 607 irreducible k-points): 9 s on 4 vCPUs (AMD EPYC).", "Together these used 1.9 vCPU-hours."]}}